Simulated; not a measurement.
{"formula": "MgV2O6", "space_group": "C2/m", "property": "lattice thermal conductivity", "of": {"temperature_K": 600}, "method": {"name": "the phonons' Boltzmann equation with three-phonon, four-phonon and isotope scattering, and wave-like tunnelling between branches, on forces from r²SCAN", "program": "The DFT code, phono3py 4.13 and FourPhonon 1.3, with our own scripts for the force constants", "known_error": "In our tests near 300 K, some in PBEsol, crystals that were too anharmonic for this method or had imaginary modes came out at 0.3 to 4 times the measured value."}, "notes": ["The crystal is taken as perfectly ordered, and any mixing of its elements on one kind of site, as in a solid solution, would usually lower the conductivity, and greatly if their masses differ widely.", "An element's sites are numbered in the order in which the structure lists them.", "Wavevectors q are in the reciprocal axes of the conventional cell.", "The remaining notes are on the crystal's structure and ground state.", "A crystal with this formula and space group has been made, but this one began from another, predicted structure, and needn't have the same arrangement of atoms.", "In our tests on thirteen oxides of pentavalent V, the gap in r²SCAN was from 13% narrower than the measured one to 30% wider, and more often wider."], "caution": "Some of these results are doubtful; see the notes after them.", "structure": {"cell": {"a": 9.733, "b": 3.46, "c": 6.996, "beta": 98.61}, "sites": [["Mg", "2a", 0, 0, 0], ["V", "4i", 0.2523, 0, 0.6903], ["O", "4i", 0.1035, 0, 0.7694], ["O", "4i", 0.2217, 0, 0.392], ["O", "4i", 0.3791, 0, 0.8815]], "relaxed_in": "r²SCAN", "starting_structure": "a calculated one from the Alexandria database"}, "values": {"conductivity_W_per_m_K": null}, "ground_state": {"method": "r²SCAN", "program": "dft", "energy_above_hull_meV_per_atom": 19, "magnetic_order": "none"}, "notes_on_the_results": {"notes": ["The conductivity isn't settled, since at 600 K the calculated widths of its phonons are on average 9.4% of their frequencies, and we trust this perturbation theory only up to 8%. The fitted force constants give no imaginary phonon.", "The solution itself came to 2.26 W/(m K), as a mean over directions. That and the figures below may be far off, and count as no values. In our tests, crystals that were too anharmonic mostly came out at 0.4 to 0.9 times their measured conductivities, but CuI at 4 times. The force constants were fitted to the forces in 158 randomly displaced supercells, with Born charges found by perturbation theory with r²SCAN.", "By direction, the solution came to 1.72 W/(m K) along a, 3.05 along b and 2.14 along c, and its principal values are 1.41, 2.33 and 3.05. The lowest lies 27° from the normal to b and c.", "The heat capacity is 2.88 MJ/(m³ K). In displacements as large as classical thermal motion's, the cubic forces are 20% of the harmonic ones. The strongest bonds set that figure, which says little of a loosely held atom. Over all the modes, most of which carry little heat, the phonons' widths are on average 9.4% of their frequencies. Four-phonon collisions make 27% of the scattering of those that carry the heat.", "Half of the heat is carried by phonons below 150 cm⁻¹, and nine tenths below 778, in a spectrum that reaches 1064. Half is carried by free paths of over 1.5 nm, in modes that hold 5.0% of the heat capacity. Half is carried by phonons that are faster than 3.2 km/s, and half by those that live longer than 0.44 ps. These medians follow whichever modes still carry the heat, so more scattering can raise them. Those figures are of the mean over directions. In the worst one, half of the heat is carried by modes that hold 1.3% of the heat capacity, and the carriers' velocities have a median component that way of 2.2 km/s, and their lifetimes a median of 0.64 ps. In the best, those are 4.8%, 2.9 km/s and 0.26 ps.", "By frequency, in steps of 100 cm⁻¹ from zero, the shares of the heat are 41, 15, 6, 10, 5, 4, 7, 4, 3 and 4%, with 2% above 1000. By branch, counted from the lowest at each wavevector, the first 6 carry 14, 19, 13, 5, 3 and 1%, and the other 21 together 45%.", "These are the 8 modes with the largest shares of the heat on this mesh of 1,050 wavevectors, each with its number of equivalent wavevectors, its frequency, speed and lifetime, and their joint share: branch 2 at q = (1/5, 1/15, 0), ×4, 37 cm⁻¹, 4.8 km/s, 6.1 ps, 1.9%; branch 2 at q = (1/5, 0, −1/7), ×2, 31 cm⁻¹, 3.6 km/s, 16 ps, 1.6%; branch 3 at q = (1/5, 0, 0), ×2, 30 cm⁻¹, 5.2 km/s, 6.8 ps, 1.5%; branch 3 at q = (0, 0, 1/7), ×2, 42 cm⁻¹, 6.1 km/s, 4.4 ps, 1.4%; branch 1 at q = (1/5, 0, −1/7), ×2, 28 cm⁻¹, 3.2 km/s, 16 ps, 1.2%; branch 1 at q = (1/5, 0, 0), ×2, 17 cm⁻¹, 3.0 km/s, 12 ps, 0.9%; branch 2 at q = (0, 1/15, 1/7), ×4, 38 cm⁻¹, 4.4 km/s, 3.4 ps, 0.9%; branch 1 at q = (0, 0, 1/7), ×2, 19 cm⁻¹, 2.8 km/s, 13 ps, 0.9%. The modes nearest Γ also stand for the longer waves that the mesh misses, so their shares, and those of the lowest frequencies, depend on the mesh. The four-phonon rates are sampled at random, so the lifetime and share of a mode that is scattered mostly that way can be far off.", "It would be 36% higher without four-phonon scattering, the same with one isotope of each element, and 1% lower by relaxation times, which treat every collision as resisting the flow. Tunnelling between modes gives 31% of it, or 0.70 W/(m K), which is left out of the shares of the heat above. Our own correction for the longest sound waves, which phono3py's mesh samples poorly, gives 5% of the conductivity. In grains of 100 nm, whose walls scatter every phonon, it is 2.17 W/(m K), or 96% as much. That includes 0.70 W/(m K) of tunnelling, which was calculated again with the walls' scattering added to the modes' widths. Of the heat in those grains, tunnelling aside, half is carried below 166 cm⁻¹ and nine tenths below 790, and the lowest three branches carry 43%. With tunnelling, the conductivity within such a grain is 1.62 W/(m K) along a, 2.99 along b and 2.00 along c. Tunnelling isn't calculated again for the mean values without four-phonon scattering and with one isotope of each element, but is held at 0.70 W/(m K).", "By the fitted force constants, the lowest optical mode at Γ is 107 cm⁻¹, moving the atoms mostly along a, with 67% of its kinetic energy on O (28% on O1 and 25% on O3) and 33% on V; and the lowest mode of the waves that double the cell, at q = (0, 0, 1/2), is 42 cm⁻¹, moving the atoms mostly along a, with 50% of its kinetic energy on O (18% on O1 and 17% on O3) and 41% on V. A mode can be low because its atoms are heavy, so these shares needn't show which atom is held most loosely.", "At 600 K its phonons are strongly damped. Heat then also shifts their frequencies, which is left out, and can change the value by a third or more.", "A separate calculation of its harmonic spectrum, by frozen waves, found no imaginary mode at its own wavevectors.", "The remaining notes are on the crystal's structure and ground state.", "The crystal lies 19 meV per atom above another structure of this formula, one built by analogy with a form of NiV₂O₆, in space group C2/c.", "Another structure of this formula, a measured one (COD 1522587) in space group C2/m too but 13% smaller in volume, lies 6 meV per atom below the crystal."]}, "run_times": {"this_property": ["Drawing of randomly displaced supercells: 2 s on 4 vCPUs (AMD EPYC).", "r²SCAN single point, 158 runs: from 9 s (27 atoms, 2×2×2 k-mesh) to 22 s (45 atoms, 2×2×2 k-mesh) on 4 vCPUs (AMD EPYC), summing to 40 min.", "r²SCAN single point, 4 runs (45 atoms, 12 k-points): 11 s each on 16 vCPUs (AMD EPYC), summing to 44 s.", "r²SCAN DFPT permittivity and Born charges with their ground state (9 atoms, 80 k-points, further k-points of its own for the field's response): 11 s on 16 vCPUs (AMD EPYC).", "phono3py and FourPhonon, phonon Boltzmann transport with three-phonon scattering and randomly sampled four-phonon processes, after a fit of force constants to given forces (9 atoms, 1,050 three-phonon q-points): 3.5 min on 16 vCPUs (Intel Xeon).", "Together these used 3.9 vCPU-hours."]}}